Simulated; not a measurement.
{"formula": "Sr2Pd2Al3", "space_group": "C2/m", "property": "plasma frequency and Fermi velocity", "method": {"name": "r²SCAN", "program": "The DFT code and BoltzTraP2 26.3.1", "known_error": "In our tests on 28 metals, its plasma frequencies missed the measured ones by 13% in the median and were mostly too high, most of all in the magnets Fe and FeSn, at 1.7 and 2.6 times the measured."}, "notes": ["BoltzTraP2 interpolated the bands from 2570 irreducible k-points. The sums over the Fermi surface are at 300 K, without spin–orbit coupling. The plasma frequency is Drude's, unscreened. All electrons are taken to have one mean free path λ, which isn't calculated. Correlations that make electrons heavier are left out."], "structure": {"cell": {"a": 11.438, "b": 4.211, "c": 7.643, "beta": 120.85}, "sites": [["Sr", "4i", 0.3652, 0, 0.2366], ["Pd", "4i", 0.3743, 0, 0.7938], ["Al", "2a", 0, 0, 0], ["Al", "4i", 0.1597, 0, 0.4319]], "relaxed_in": "r²SCAN", "starting_structure": "a calculated one from the Alexandria database"}, "values": {"plasma_frequency_eV": 3.96, "rms_fermi_velocity_1e5_m_per_s": 5.54, "resistivity_times_mean_free_path_1e-16_ohm_m2": 19.4, "lowest_plasma_frequency_eV": 2.92, "highest_plasma_frequency_eV": 4.94, "resistivity_times_mean_free_path_along_best_axis_1e-16_ohm_m2": 14.7, "resistivity_times_mean_free_path_along_worst_axis_1e-16_ohm_m2": 28.5}, "ground_state": {"method": "r²SCAN", "program": "dft", "energy_above_hull_meV_per_atom": 8, "magnetic_order": "none"}, "notes_on_the_results": {"notes": ["The plasma frequency is 4.94 eV along b, 3.76 at 10° from the normal to the ab plane and 2.92 at 10° from a, with a root mean square of 3.96. On their own k-mesh, these sums have 0.44 states per eV and atom at the Fermi level.", "The resistivity times λ is 14.7 × 10⁻¹⁶ Ω m² along b, 19.2 at 11° from the normal to the ab plane and 28.5 at 11° from a, with a harmonic mean of 19.4."]}, "run_times": {"this_property": ["r²SCAN single point with band energies, 8 runs (7 atoms, 288 k-points): from 7 s (bands at 128 k-points) to 18 s (bands at 1,285 k-points) on 16 vCPUs (AMD EPYC), summing to 96 s.", "BoltzTraP2, band interpolation and Boltzmann transport, 4 runs (7 atoms, 5 bands): from 7 s (128 irreducible k-points) to 53 s (2,570 irreducible k-points) on 4 vCPUs (AMD EPYC), summing to 82 s.", "Together these used 31 vCPU-minutes."]}}